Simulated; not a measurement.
{"formula": "Y2Ag4Zn3", "space_group": "Fmmm", "property": "optical response and colour of a metal", "method": {"name": "r²SCAN", "program": "dft", "known_error": "In our tests on 21 metals, its reflectance near 633 nm missed the measured one by 4 percentage points in the median, but by 19 to 28 in copper, TiN and AuAl₂, and in an earlier test by 38 in VN."}, "notes": ["The spectrum is that of independent particles, without local fields or spin–orbit coupling. The free electrons' damping isn't calculated, but taken as 0.1 eV. The transitions between bands are smeared by 0.1 eV, and their lifetimes, which would smooth peaks and dips, are left out.", "A reflectance is a flat surface's at normal incidence, and the colour is that of its mirror reflection in daylight. They and ε are means over polarisations. The film is free-standing and has that mean ε, and the sunlight is AM1.5G. The sphere is far smaller than the wavelength, and a value for a range is a mean over photon energy. The dip is the lowest clear local minimum from 390 to 750 nm, and its place is only rough.", "r²SCAN puts the filled d bands of Ag too high, so any transitions from them begin too low, in a true metal by some tenths of an eV.", "The lowest plasmon is taken as the first energy at which ε₁ rises through zero with an ε₂ under 2, or under 5 if that zero is sharp. The strongest peak of energy loss can lie far higher. Over 8 eV ε₁ often grazes zero, so the plasmon can be many eV wide, and another zero could have counted. Its energy hasn't been tested against measurement."], "structure": {"cell": {"a": 5.214, "b": 9.2, "c": 13.926}, "sites": [["Y", "8i", 0, 0, 0.3697], ["Ag", "16m", 0, 0.1616, 0.1712], ["Zn", "4a", 0, 0, 0], ["Zn", "8e", 0.25, 0.25, 0]], "relaxed_in": "r²SCAN", "starting_structure": "a calculated one from the Alexandria database"}, "values": {"unscreened_plasma_energy_of_free_electrons_eV": 4.85, "least_unscreened_plasma_energy_over_polarisations_eV": 4.61, "polarisation_of_plasmon_and_onset": "along b", "lowest_plasmon_eV": 11.44, "interband_onset_eV": null, "reflectance_percent": {"450 nm": 53, "550 nm": 51, "633 nm": 61, "650 nm": 63}, "permittivity_at_633_nm": {"ε1": -8.1, "ε2": 11}, "dip_in_reflectance": {"wavelength_nm": 550, "reflectance_percent": 51}, "interband_ε2": {"0.5 eV": 71, "0.75 eV": 51, "1 eV": 37, "1.25 eV": 29, "1.5 eV": 20, "2 eV": 9.8, "3 eV": 9.4, "5 eV": 7.6}, "plasmonic_quality_−ε1/ε2_at_633_nm": 0.76, "colour_CIELAB": {"L*": 78, "a*": 5, "b*": -1, "C*": 5}, "sunlight_absorbed_by_an_opaque_piece_percent": 35, "daylight_through_a_10_nm_film_percent": 37, "width_of_hyperbolic_range_eV": 0.0, "absorption_of_a_small_sphere_in_water_um2_per_um3": {"400 to 700 nm": 23, "700 to 1350 nm": 5.0}, "mean_interband_ε2_from_800_to_2500_nm": 40}, "ground_state": {"method": "r²SCAN", "program": "dft", "energy_above_hull_meV_per_atom": 0, "magnetic_order": "none"}, "notes_on_the_results": {"notes": ["The free electrons' plasma energy is 4.85 eV (4.7 along a, 5.2 along b and 4.6 along c). The plasmon is given for light polarised along b, where the crystal conducts best. That polarisation's ε₁ first rises through zero at 2.12 eV, but with an ε₂ of 9.1 that is too damped to count as a plasmon. The lowest zero that is sharp, or has little loss, is the plasmon at 11.44 eV.", "Up to 8 eV, the mean ε₂ of the transitions between bands has local peaks of 13 at 2.5 eV and 8.4 at 4.7 eV. For light polarised along b, the ε₂ of the transitions between bands is already over 1 at 0.3 eV, the lowest energy that is looked at, so no onset is given. A clear window, in which it stays under 1 just above the plasmon, is looked for only where the plasmon lies under 5 eV.", "At 633 nm, by axis, ε is −4.7 + 11i along a, −3.9 + 8.8i along b and −16 + 12i along c. Depending on the polarisation, it reflects 55% along a, 52% along b and 76% along c, a contrast of 24 points.", "The absorption of a small sphere of it in water has no strong, clear peak between 0.5 and 5 eV, but rises to 67 μm² per μm³ by 5 eV. The sphere's plasmon needs ε₁ near −3.5 and a small ε₂.", "From 3.52 eV to 4.65 eV, ε₁ is negative for one polarisation and positive for another, and that is the widest of several such stretches. But to count as hyperbolic it has to be larger in size than ε₂ in both, and no such range is 0.05 eV wide. Within that stretch it comes nearest at 4.35 eV, where ε is 0.13 + 7.9i along a, −1.5 + 7.2i along b and 1.8 + 8.5i along c."]}, "run_times": {"this_property": ["r²SCAN single point with independent-particle optics (9 atoms, 480 k-points, 59 empty bands, k·p interpolation between the k-points): 67 min on 4 vCPUs (AMD EPYC)."]}}